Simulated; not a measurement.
{"formula": "Zr2Al4C5", "space_group": "R-3m", "property": "surface energy and work function", "of": {"face": "(0 0 0 1)", "termination": "Al, with C at 0.32 Å beneath it as cut"}, "method": {"name": "r²SCAN on a slab", "program": "dft", "known_error": "In our r²SCAN tests, work functions were 0.2 eV too low on average and up to 0.7 (37 faces of 16 crystals), and five elements' mean surface energies within 21% of measurement; compounds' are untested."}, "notes": ["The surface stress is rough: in our test on one face of a metal, it went from 0.8 to 1.9 N/m with the mesh and the thickness.", "The cut breaks 31.0 Al–Al (2.66 Å) and 20.7 Al–C (2.16 Å) bonds per nm², for the two new faces together.", "The slab is bare and stoichiometric. A learned potential (PET-OMat) chose its cut and starting positions, from which r²SCAN relaxed it. A reconstruction may have been missed, and no other thickness was tried.", "The remaining notes are on the crystal's structure and ground state.", "A measured crystal that otherwise matches it is reported with a distortion to a lower symmetry, which the calculated one lacks."], "structure": {"cell": {"a": 3.342, "c": 41.013}, "sites": [["Zr", "6c", 0, 0, 0.3665], ["Al", "6c", 0, 0, 0.0891], ["Al", "6c", 0, 0, 0.1891], ["C", "3a", 0, 0, 0], ["C", "6c", 0, 0, 0.1363], ["C", "6c", 0, 0, 0.2662]], "relaxed_in": "r²SCAN", "starting_structure": "a measured one from the Crystallography Open Database", "slab": {"atoms": 11, "thickness_A": 13.7, "surface_cell": {"a": 3.34, "b": 3.34, "gamma": 120.0}}}, "values": {"surface_energy_J_per_m2": 1.19, "work_function_eV": 4.26, "tensile_surface_stress_averaged_over_directions_N_per_m": 2.5, "outer_atoms_move_out_from_slab_middle_A": {"Al": -0.1}}, "ground_state": {"method": "r²SCAN", "program": "dft", "energy_above_hull_meV_per_atom": 28, "magnetic_order": "none"}, "notes_on_the_results": {"notes": ["The remaining notes are on the crystal's structure and ground state.", "The crystal's relaxation began in space group R3m with 11 atoms in the primitive cell, and ended within 0.03 Å of the higher symmetry of space group R-3m."]}, "run_times": {"this_property": ["The learned potential PET-OMat, screening and relaxations of candidate slabs, 3 runs (at most 112 atoms): from 70 s (1 face) to 4.6 min (13 faces) on 16 vCPUs (AMD EPYC), summing to 7.0 min.", "r²SCAN relaxation in a fixed cell, 3 runs (cell with vacuum): from 8 s (11 atoms, 121 k-points, 4 steps) to 3.5 min (44 atoms, 33 k-points, 7 steps) on 16 vCPUs, summing to 5.5 min.", "r²SCAN single point (11 atoms, 289 k-points, cell with vacuum): 7 s on 4 vCPUs (AMD EPYC).", "r²SCAN single point, 5 runs: from 14 s (11 atoms, 1,445 k-points) to 89 s (44 atoms, 68 k-points, cell with vacuum) on 16 vCPUs, summing to 3.5 min.", "Together these used 4.3 vCPU-hours.", "These runs were for 3 cuts of its faces together."]}}